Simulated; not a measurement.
{"material": "amorphous Ta₇₀Al₁₃Si₉Sc₈ oxide", "family": "amorphous high-κ oxides", "design": {"base": "Ta", "second": "Si", "second_percent": 9, "third": "Al", "third_percent": 13, "fourth": "Sc", "fourth_percent": 8, "nitrogen": 0}, "nominal_atomic_percent": {"Al": 4.01, "O": 69.18, "Sc": 2.47, "Si": 2.77, "Ta": 21.57}, "method": "One cell of this glass, which learned potentials quenched from the melt and DFT then relaxed. One cell's values scatter about the glass's. Springs kept the hot anions from pairing. So fast a quench leaves more disorder than a real glass has, and the composition may really crystallise or unmix. VASP then calculated the cells in r²SCAN+rVV10 at one k-point, without spin. A cell counts as relaxed if no force is over 0.15 eV/Å. A learned potential proposes how the ions follow a strain or a field, and directions in which it slides are pinned. That can leave one cell's modulus a fifth too high. The moduli are Voigt's averages, an upper bound. Neighbours are counted within 1.32 times the cation's usual distance to its three nearest anions, and their means are over the cations. The mean bond length averages each kind of bond's median. The formation energy is from the elements' crystals and molecules, whose runs had their own cutoff and k-meshes, with no correction. The electrons' responses are plain r²SCAN's. The spectrum is of independent electrons on a finer mesh, with the empty bands raised by HSE06's shift. Tauc's line is fitted where α is 30,000 to 200,000 per cm, and no gap is given where it ends well below the cells' lowest transitions. The index is at 633 nm, from ε∞ in a finite field, with that spectrum's dispersion.", "check_against_measurements": {"summary": "Against measurements on dense films and bulk glasses of oxides and oxynitrides, this method's mean error, and its root-mean-square error in a change, were: density 1% low and 5% (45 cases); Young's modulus 18% low and 21% (29 cases); index 1% high and 3% (34 cases); dielectric constant κ 3% low and 37% (76 cases); Tauc gap 13% low and 23% (31 cases, and 1 with no value). Over amorphous materials of all sorts, they were 1% high and 2% for 50 bond lengths, and 1% high and 13% for 53 coordination numbers. No formation energy or thermal conductivity was compared.", "properties": {"density": {"bar": "met", "least_change_taken_as_resolved": "12%"}, "Young's modulus": {"bar": "missed, with an error in a change of 21% (23% among films), against a bar of 11% and 64% for predicting no change", "least_change_taken_as_resolved": "26%"}, "refractive index": {"bar": "missed, with an error in a change of 4.1% among films, against a bar of 3.5% and 19% for predicting no change", "least_change_taken_as_resolved": "7%"}, "dielectric constant κ": {"bar": "missed, with an error in a change of 37% (45% among films), against a bar of 15% and 90% for predicting no change", "least_change_taken_as_resolved": "57%"}, "Tauc gap": {"bar": "missed, with an error in a change of 23%, against a bar of 9% and 39% for predicting no change", "least_change_taken_as_resolved": "26%"}, "mean bond length": {"bar": "missed, with an error in a change of 2.7% among films, against a bar of 2% and 22% for predicting no change", "least_change_taken_as_resolved": "4%"}, "mean coordination number": {"bar": "missed, with an error in a change of 13% (15% among films), against a bar of 10% and 69% for predicting no change", "least_change_taken_as_resolved": "17%"}}}, "atoms_in_the_cell": {"Al": 4, "O": 69, "Sc": 3, "Si": 3, "Ta": 21}, "density_g_per_cm3": 6.489, "youngs_modulus_gpa": 95.069, "mean_coordination": 5.323, "mean_bond_length_angstrom": 1.928, "formation_energy_ev_per_atom": -3.092, "static_dielectric_constant": 13.018, "refractive_index": 1.978, "tauc_gap_ev": 4.88, "bulk_modulus_gpa": 59.428, "shear_modulus_gpa": 38.54, "electronic_dielectric_constant": 3.776, "hse06_gap_between_levels_at_gamma_ev": 4.765, "failures": [], "structure_from_the_learned_potential": {"cubic_cell_side_angstrom": 11.037, "positions_angstrom": {"Al": [[1.664, 6.779, 6.736], [1.658, 3.744, 7.25], [9.976, 8.91, 2.584], [2.215, 5.154, 9.544]], "O": [[9.295, 8.922, 8.368], [5.52, 5.101, 0.646], [4.685, 3.412, 4.614], [4.471, 8.564, 10.481], [3.127, 4.015, 8.395], [9.37, 4.467, 7.016], [2.186, 6.598, 3.885], [9.755, 5.781, 1.508], [6.447, 8.881, 8.734], [3.323, 6.333, 10.481], [1.196, 7.04, 1.281], [9.454, 2.798, 4.728], [8.595, 1.792, 2.09], [10.813, 6.79, 7.178], [2.295, 3.129, 4.263], [7.111, 3.165, 10.886], [7.363, 5.181, 3.728], [0.113, 2.052, 2.99], [8.956, 7.709, 3.432], [6.199, 9.309, 3.71], [2.804, 0.777, 10.125], [7.516, 2.827, 8.226], [5.726, 0.021, 9.775], [9.238, 4.106, 9.71], [0.585, 2.902, 6.072], [1.844, 1.986, 7.896], [2.287, 11.019, 6.129], [5.103, 10.082, 6.034], [0.281, 10.71, 0.129], [3.815, 9.654, 8.097], [4.659, 1.383, 7.79], [0.786, 4.418, 2.543], [2.568, 1.93, 1.755], [4.208, 7.66, 2.076], [9.32, 9.183, 5.601], [2.07, 6.602, 8.47], [4.395, 0.602, 3.374], [10.857, 0.481, 4.974], [1.326, 8.516, 6.233], [5.089, 6.695, 8.723], [8.312, 6.456, 8.613], [10.003, 8.288, 0.964], [2.024, 5.129, 6.045], [5.642, 10.153, 1.208], [4.728, 5.902, 4.776], [6.97, 7.933, 6.257], [3.544, 4.451, 2.531], [8.234, 10.182, 10.684], [0.545, 8.762, 3.286], [7.01, 2.984, 5.587], [7.339, 10.899, 7.311], [3.306, 9.075, 4.114], [10.304, 5.238, 4.368], [9.704, 1.449, 7.256], [5.364, 2.707, 1.798], [6.48, 5.358, 6.768], [0.032, 10.495, 7.685], [2.699, 9.697, 1.608], [1.881, 4.046, 10.86], [6.619, 7.643, 0.323], [0.675, 4.554, 8.484], [10.762, 6.397, 10.177], [7.873, 0.462, 4.617], [4.58, 2.95, 10.341], [3.47, 7.606, 6.782], [8.841, 1.43, 9.898], [9.613, 10.569, 2.493], [1.967, 8.874, 9.788], [10.801, 2.268, 0.397]], "Sc": [[9.018, 10.902, 8.563], [9.525, 0.674, 0.656], [7.288, 9.746, 5.395]], "Si": [[8.171, 2.888, 9.715], [10.694, 6.897, 0.66], [5.644, 3.501, 0.395]], "Ta": [[8.599, 2.864, 6.627], [1.132, 3.097, 1.214], [5.566, 10.693, 7.94], [6.537, 9.475, 10.653], [3.488, 2.173, 8.994], [2.072, 8.023, 2.653], [3.257, 9.401, 6.034], [3.926, 2.441, 2.99], [9.281, 1.074, 3.637], [3.161, 5.019, 4.262], [2.006, 10.298, 10.937], [0.627, 0.896, 6.548], [6.745, 7.035, 7.808], [0.274, 3.452, 4.174], [9.041, 5.914, 3.234], [10.438, 8.726, 6.944], [3.514, 7.825, 8.89], [4.858, 6.888, 0.488], [10.013, 5.474, 8.646], [6.163, 4.611, 5.11], [4.754, 9.842, 2.812]]}}, "structure_relaxed_by_dft": {"cubic_cell_side_angstrom": 11.021, "positions_angstrom": {"Al": [[1.684, 6.745, 6.692], [1.668, 3.724, 7.255], [9.98, 8.915, 2.585], [2.193, 5.152, 9.544]], "O": [[9.276, 8.889, 8.348], [5.469, 5.091, 0.637], [4.656, 3.395, 4.584], [4.417, 8.631, 10.468], [3.122, 4.01, 8.404], [9.321, 4.439, 7.022], [2.197, 6.603, 3.88], [9.767, 5.765, 1.522], [6.41, 8.898, 8.68], [3.245, 6.375, 10.476], [1.192, 7.036, 1.278], [9.418, 2.81, 4.744], [8.571, 1.802, 2.079], [10.805, 6.754, 7.156], [2.297, 3.053, 4.272], [7.116, 3.18, 10.915], [7.327, 5.192, 3.75], [0.084, 2.115, 2.998], [8.948, 7.724, 3.424], [6.237, 9.238, 3.707], [2.829, 0.744, 10.083], [7.49, 2.818, 8.249], [5.73, 0.064, 9.737], [9.22, 4.126, 9.715], [0.565, 2.902, 6.093], [1.859, 1.969, 7.873], [2.269, 10.987, 6.089], [5.121, 10.076, 6.007], [0.294, 10.703, 0.074], [3.809, 9.657, 8.055], [4.67, 1.407, 7.735], [0.857, 4.464, 2.647], [2.567, 1.878, 1.744], [4.236, 7.678, 2.037], [9.339, 9.175, 5.58], [2.074, 6.556, 8.418], [4.399, 0.529, 3.362], [10.84, 0.516, 4.964], [1.357, 8.49, 6.239], [5.092, 6.706, 8.864], [8.287, 6.445, 8.577], [9.994, 8.297, 0.961], [2.0, 5.083, 6.01], [5.687, 10.152, 1.215], [4.678, 5.875, 4.698], [6.977, 7.909, 6.254], [3.488, 4.374, 2.459], [8.24, 10.18, 10.64], [0.56, 8.773, 3.288], [6.953, 2.991, 5.604], [7.366, 10.895, 7.295], [3.326, 9.051, 4.101], [10.251, 5.25, 4.4], [9.699, 1.435, 7.266], [5.367, 2.673, 1.82], [6.345, 5.368, 6.803], [0.052, 10.453, 7.685], [2.692, 9.678, 1.581], [1.879, 4.074, 10.888], [6.615, 7.646, 0.228], [0.667, 4.519, 8.484], [10.748, 6.409, 10.15], [7.857, 0.473, 4.634], [4.595, 2.916, 10.34], [3.507, 7.577, 6.779], [8.862, 1.45, 9.904], [9.644, 10.583, 2.497], [1.915, 8.844, 9.701], [10.828, 2.303, 0.441]], "Sc": [[9.034, 10.873, 8.576], [9.545, 0.704, 0.659], [7.301, 9.715, 5.392]], "Si": [[8.164, 2.897, 9.733], [10.672, 6.893, 0.659], [5.636, 3.487, 0.426]], "Ta": [[8.542, 2.83, 6.633], [1.171, 3.121, 1.285], [5.577, 10.692, 7.895], [6.521, 9.503, 10.618], [3.515, 2.161, 8.981], [2.079, 8.02, 2.64], [3.266, 9.387, 6.023], [3.927, 2.356, 3.008], [9.258, 1.095, 3.637], [3.11, 4.957, 4.178], [2.017, 10.258, 10.888], [0.619, 0.893, 6.558], [6.704, 7.024, 7.816], [0.249, 3.481, 4.233], [9.007, 5.924, 3.236], [10.438, 8.694, 6.933], [3.47, 7.837, 8.87], [4.855, 6.893, 0.413], [9.996, 5.465, 8.622], [6.111, 4.626, 5.11], [4.784, 9.748, 2.799]]}}, "run_times": ["melt and quench on the learned potential PET-MAD-S 1.6 (with VASP's single points, to correct its pressure), 6 runs (97 to 101 atoms): 10,707 to 11,776 s each on 4 vCPUs (AMD EPYC).", "r²SCAN+rVV10 relaxation in VASP, 6 runs (97 to 101 atoms): 541 to 1,659 s each on 16 vCPUs (AMD EPYC, Intel Xeon).", "r²SCAN response to a field in VASP, 4 runs (97 to 101 atoms): 1,558 to 2,792 s each on 16 vCPUs (AMD EPYC, Intel Xeon).", "r²SCAN+rVV10 force constants in VASP, 4 runs (97 to 101 atoms): 361 to 1,055 s each on 16 vCPUs (AMD EPYC, Intel Xeon).", "r²SCAN+rVV10 elastic constants in VASP, 5 runs (97 to 101 atoms): 578 to 1,410 s each on 16 vCPUs (AMD EPYC, Intel Xeon).", "HSE06 levels in VASP, 4 runs (97 to 101 atoms): 194 to 1,828 s each on 16 vCPUs (AMD EPYC, Intel Xeon).", "r²SCAN optical spectrum in VASP, 4 runs (97 to 101 atoms): 684 to 1,187 s each on 16 vCPUs (AMD EPYC, Intel Xeon).", "r²SCAN response to a field in VASP (again, by damped steps, as the Born charges had missed their sum rule) (101 atoms): 3,321 s on 16 vCPUs (Intel Xeon).", "r²SCAN+rVV10 elastic constants in VASP, with no result: 1,041 s on 16 vCPUs (Intel Xeon)."]}